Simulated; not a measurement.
{"formula": "Na2TlCl5", "space_group": "Cmcm", "property": "orbital make-up of the electronic states", "method": {"name": "r²SCAN+rVV10, with Löwdin's projections of the states", "program": "our DFT code", "known_error": "In our tests on 61 crystals, our DFT code and VASP agreed within 0.05 eV on a centre and 1 point on a share nine times in ten, but another choice of orbitals often changes a share by 10 to 60% of itself, and typically moves a centre by 0.1 eV, or by 0.3 for an early metal's d and 0.7 for a metal's p."}, "notes": ["Our DFT code projects the states on free atoms' orbitals, made orthogonal by Löwdin's method, and our own script averages over energy, so counts and shares are approximate.", "A shell's centre is the mean energy of the middle 80% of its filled states, over all its element's atoms, and its marks are the means around their 10% and 90% points. Its count includes its share of the bonds, so a formally empty shell has one too.", "Energies are from the valence-band top, and states are counted down to −17 eV. A shell may have gaps between its marks, so its centre is a mean and needn't be a level. Weight in a distant band can pull a mark far out, and the centre too.", "The shares of the highest filled and the lowest empty state are means over any states that are degenerate with them. Those within 0.3 eV can differ, since a flatter band nearby can outweigh that state.", "The rest of the states lies in shells that aren't named, such as most elements' outer s, or in no orbital, as between the atoms. Most metals' empty p shells aren't projected on, so their neighbours' counts and shares take in part of that weight.", "These states are calculated without spin–orbit coupling, which would split Tl 6p.", "The remaining notes are on the crystal's structure and ground state.", "The gap of a halide in r²SCAN+rVV10 is typically 25 to 35% too narrow, by our tests."], "values": {"filled_shells": {"Tl 6s": {"electrons_per_atom": 1.0, "centre_eV": -5.79, "lower_mark_eV": -12.5, "upper_mark_eV": -4.5}, "Tl 6p": {"electrons_per_atom": 1.3, "centre_eV": null, "lower_mark_eV": null, "upper_mark_eV": -1.9}, "Cl 3p": {"electrons_per_atom": 5.5, "centre_eV": -1.34, "lower_mark_eV": -3.0, "upper_mark_eV": -0.5}}, "shares_within_0.3_eV_of_the_valence_band_top_percent": {"Cl 3p": 95, "Tl 6p": 1, "the rest": 4}, "shares_within_0.3_eV_of_the_conduction_band_bottom_percent": {"Cl 3p": 48, "Tl 6s": 42, "Tl 6p": 1, "the rest": 9}, "shares_of_the_highest_filled_state_percent": {"Cl 3p": 96, "Tl 6p": 1, "the rest": 4}, "shares_of_the_lowest_empty_state_percent": {"Cl 3p": 45, "Tl 6s": 41, "the rest": 14}}, "structure": {"cell": {"a": 5.442, "b": 13.176, "c": 12.792}, "sites": [["Na", "8f", 0, 0.1566, 0.0707], ["Tl", "4c", 0, 0.8127, 0.25], ["Cl", "4c", 0, 0.2798, 0.25], ["Cl", "8f", 0, 0.0516, 0.6125], ["Cl", "8f", 0, 0.3173, 0.5976]], "relaxed_in": "r²SCAN+rVV10", "starting_structure": "a calculated one from the Alexandria database"}, "ground_state": {"method": "r²SCAN+rVV10", "program": "our DFT code", "energy_above_hull_meV_per_atom": 42, "magnetic_order": "none"}, "notes_on_the_results": {"notes": ["Part of Tl 6p lies far down, among the s bands, which pull its lower mark down to −13.9 eV, and can pull its centre too, which comes out at −6.71 eV, so neither is given as a value."]}, "run_times": {"this_property": ["Our DFT code, r²SCAN+rVV10 single point with density of states (16 atoms, 75 k-points, 605-point k-mesh for the density of states): 17 s on 16 vCPUs (AMD EPYC)."]}}